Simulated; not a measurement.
{"formula": "Rb2MnBr5", "space_group": "I4mm", "property": "electric field gradients and quadrupole couplings", "method": {"name": "r²SCAN+U+rVV10 (U = 1.7 eV on Mn)", "program": "dft", "known_error": "In our tests on 74 crystals, none a known magnet or with a U, 83 quadrupole couplings lay typically 10% from the measured ones, but small ones can be far off, and in four salts with nearly degenerate d orbitals Fe's Mössbauer splittings were mostly 1.6 to 3 times too large."}, "notes": ["The gradients are for atoms at rest. Vzz is the tensor's principal value of largest size. A coupling is the size of eQVzz/h, for the isotope's tabulated quadrupole moment Q (Stone, IAEA, INDC(NDS)-0833, 2021). A site's number counts its element's sites in the structure's order.", "The gradients are those of the magnetic state, whose order, uneven filling of the orbitals or slight distortion can give a site a gradient or an asymmetry that the structure's symmetry forbids. Where it makes a site's atoms differ, the largest is given. An NQR line leaves out the hyperfine field of that order, which would split it.", "The remaining notes are on the crystal's structure and ground state.", "In our tests on five chlorides and bromides, the gap in r²SCAN with a U was up to 1.5 eV too narrow.", "r²SCAN+U+rVV10 can choose the wrong magnetic order, or give one to a crystal that really has none."], "caution": "The crystal's structure or ground state is in some doubt; see the notes after the results.", "values": {"sites": {"Rb": {"Vzz_1e21_V_per_m2": 1.64, "asymmetry": 0.04, "isotope": "87Rb", "quadrupole_coupling_size_MHz": 5.28, "highest_NQR_line_MHz": 2.64}, "Mn": {"Vzz_1e21_V_per_m2": -1.35, "asymmetry": 0.0, "isotope": "55Mn", "quadrupole_coupling_size_MHz": 10.8, "highest_NQR_line_MHz": 3.23}, "Br1": {"Vzz_1e21_V_per_m2": 14.4, "asymmetry": 0.0, "Vzz_axis": "along c (towards a neighbouring Mn)", "isotope": "79Br", "quadrupole_coupling_size_MHz": 108, "highest_NQR_line_MHz": 53.9}, "Br2": {"Vzz_1e21_V_per_m2": 29.1, "asymmetry": 0.24, "Vzz_axis": "towards a neighbouring Mn", "isotope": "79Br", "quadrupole_coupling_size_MHz": 217, "highest_NQR_line_MHz": 110}}}, "structure": {"cell": {"a": 7.593, "c": 9.627}, "sites": [["Rb", "4b", 0, 0.5, 0], ["Mn", "2a", 0, 0, 0.2131], ["Br", "2a", 0, 0, 0.954], ["Br", "8c", 0.2282, 0.2282, 0.2542]], "relaxed_in": "r²SCAN+U+rVV10 (U = 1.7 eV on Mn)", "starting_structure": "a calculated one from the Alexandria database"}, "ground_state": {"method": "r²SCAN+U+rVV10", "program": "dft", "energy_above_hull_meV_per_atom": 45, "magnetic_order": "ferromagnetic"}, "notes_on_the_results": {"notes": ["By Löwdin's projections, Br1's p orbital along the axis of Vzz holds 1.78 electrons, and the two across it 1.91 each on average; Br2's p orbital along the axis of Vzz holds 1.67 electrons, and the two across it 1.94 each on average. These counts move charge from anions to cations, so they compare only between sites with like neighbours, and to about 0.03 electron. In our tests such counts followed large changes of a gradient, but not always those of about 10%.", "The remaining notes are on the crystal's structure and ground state.", "The electrons with a U may settle in several states, and this is the lowest that a search found in this cell."]}, "run_times": {"this_property": ["r²SCAN+U+rVV10 single point with electric field gradients (8 atoms, 256 k-points, spin-polarised): 23 s on 16 vCPUs (Intel Xeon).", "r²SCAN+U+rVV10 single point (8 atoms, 256 k-points, spin-polarised): 20 s on 16 vCPUs (AMD EPYC).", "Together these used 11 vCPU-minutes."]}}